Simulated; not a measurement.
{"formula": "Sc3In3ZrSe8", "space_group": "R-3m", "property": "electric field gradients and quadrupole couplings", "method": {"name": "r²SCAN+rVV10", "program": "dft", "known_error": "These runs use's own PAW data, which differ from the ground state's."}, "notes": ["The gradients are for atoms at rest. Vzz is the tensor's principal value of largest size. A coupling is the size of eQVzz/h, for the isotope's tabulated quadrupole moment Q (Stone, IAEA, INDC(NDS)-0833, 2021). A site's number counts its element's sites in the structure's order.", "Spin–orbit coupling is left out, which can move the gradients at and beside In. In our tests it moved some heavy elements' by next to nothing, and Bi's in Bi₂Se₃ by over half."], "caution": "Some of these results are doubtful; see the notes after them.", "values": {"sites": {"Sc": {"Vzz_1e21_V_per_m2": -0.51, "asymmetry": 0.89, "isotope": "45Sc", "quadrupole_coupling_size_MHz": 2.69, "highest_NQR_line_MHz": 0.529}, "In": {"Vzz_1e21_V_per_m2": -2.89, "asymmetry": 0.11, "Vzz_axis": "at 43° to its shortest bond (to Se)", "isotope": "115In", "quadrupole_coupling_size_MHz": 53.9, "highest_NQR_line_MHz": 8.98}, "Zr": {"Vzz_1e21_V_per_m2": -1.12, "asymmetry": 0.0, "isotope": "91Zr", "quadrupole_coupling_size_MHz": 4.75, "highest_NQR_line_MHz": 1.42}, "Se1": {"Vzz_1e21_V_per_m2": 4.12, "asymmetry": 0.0}, "Se2": {"Vzz_1e21_V_per_m2": 4.75, "asymmetry": 0.89}}}, "structure": {"cell": {"a": 7.719, "c": 22.773}, "sites": [["Sc", "9d", 0.5, 0, 0.5], ["In", "9e", 0.5, 0, 0], ["Zr", "3b", 0, 0, 0.5], ["Se", "6c", 0, 0, 0.2335], ["Se", "18h", 0.1662, 0.8338, 0.568]], "relaxed_in": "r²SCAN+rVV10", "starting_structure": "a calculated one from the Alexandria database"}, "ground_state": {"method": "r²SCAN+rVV10", "program": "dft", "energy_above_hull_meV_per_atom": 26, "magnetic_order": "none"}, "notes_on_the_results": {"notes": ["Among the atoms of In, Vzz lies along 3 different directions.", "By Löwdin's projections in the DFT code, In's p orbital along the axis of Vzz holds 0.38 electrons, and the two across it 0.32 each on average. These counts move charge from anions to cations, so they compare only between sites with like neighbours, and to about 0.03 electron. In our tests an imbalance of under 0.2 electron followed the gradient poorly.", "At Sc, Zr, Se1 and Se2, a coarser mesh of k-points may change the gradient by up to a quarter, or by 0.04 × 10²¹ V/m² where it is small.", "Where the asymmetry is near 1, Vzz's sign and axis say little.", "The remaining notes are on the crystal's structure and ground state.", "The ground state's bands, in r²SCAN+rVV10, touch or overlap only slightly, and that functional can close a real gap."]}, "run_times": {"this_property": ["r²SCAN+rVV10 single point with electric field gradients (15 atoms, 675 k-points): 2.5 min on 4 vCPUs (Intel Xeon).", "r²SCAN+rVV10 single point with electric field gradients on a coarser k-mesh as a check (15 atoms, 245 k-points): 84 s on 4 vCPUs (Intel Xeon).", "r²SCAN+rVV10 single point (15 atoms, 245 k-points): 21 s on 16 vCPUs (AMD EPYC).", "Together these used 21 vCPU-minutes."]}}